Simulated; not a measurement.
{"formula": "MnNi5", "space_group": "P-62m", "property": "magnetocrystalline anisotropy and orbital moments", "method": {"name": "r²SCAN with spin–orbit coupling, in the projected form, by second variation, summed by tetrahedra", "program": "dft", "known_error": "On 20 ferromagnetic metals in our tests, given their measured structures and orders, it had the measured easy direction for 16 and the anisotropy constant within a factor of two for 10, but another order can reverse its sign. r²SCAN has no unique form for spins that can tilt. On 60 random magnets with small cells, in the DFT code but with smearing, older PAW data and coarser k-meshes, the spin–orbit part in its multicollinear form, which we trust less, differed from the projected form's by a median of 21%, and had the other sign for 6. In the projected form, second variation came within 10% of self-consistent runs for 56 of the 58 of those that had both."}, "notes": ["The anisotropy field is 2K/M, the magnetic hardness is √(K/μ₀M²), and the bound on the energy product is for a coercivity as large as that field.", "The anisotropy is for 0 K, and includes the dipolar energy. We haven't tested the orbital moments against measurements.", "An element's sites are numbered as they come in the structure.", "The remaining notes are on the crystal's structure and ground state.", "r²SCAN can give a metal moments that are too large, or that the real one lacks, and can choose the wrong order."], "caution": "The crystal's structure or ground state is in some doubt; see the notes after the results.", "structure": {"cell": {"a": 4.34, "c": 4.039}, "sites": [["Mn", "1a", 0, 0, 0], ["Ni", "2c", "1/3", "2/3", 0], ["Ni", "3g", 0.3466, 0, 0.5]], "relaxed_in": "r²SCAN", "starting_structure": "a calculated one from the Alexandria database"}, "values": {"anisotropy_constant_MJ_per_m3": 0.99, "anisotropy_energy_meV_per_magnetic_atom": 0.068, "easy_axis": "c", "direction_is_clear_of_the_k_point_error": true, "anisotropy_field_T": 2.0, "magnetic_hardness_parameter": 0.91, "bound_on_the_energy_product_kJ_per_m3": 299, "spin_magnetisation_T": 1.23, "orbital_moments_μB": {"spins along c": {"Mn": 0.017, "Ni1": 0.035, "Ni2": 0.054}, "spins along a": {"Mn": 0.016, "Ni1": 0.045, "Ni2": 0.046}}}, "ground_state": {"method": "r²SCAN", "program": "dft", "energy_above_hull_meV_per_atom": 61, "magnetic_order": "ferromagnetic"}, "notes_on_the_results": {"notes": ["Spin–orbit coupling is added to the collinear state by second variation. In r²SCAN the spin moments within atomic spheres are Mn 3.53, Ni1 0.64, Ni2 0.81 μB. The magnetic atoms are taken to be those of Mn, Ni1 and Ni2.", "The easy axis is c. Spins at right angles to it, along a, cost 0.068 meV per magnetic atom more, so K = 0.99 MJ/m³, to within about 0.06 from the k-points and how they are summed.", "In meV per magnetic atom, the energy along a less that along c is made of +0.065 from spin–orbit coupling in second variation with smearing, +0.001 from removing the smearing and +0.001 from the dipolar fields between the atoms (without a sample's shape). Half the change in each element's spin–orbit energy is Mn +0.005, Ni +0.059. That splits what two elements cause together equally between them, and would add up to the first part if second order were exact.", "Orbital moments are means over a site's atoms, projected on orthogonalised (Löwdin) atomic orbitals, in second variation, and positive where parallel to the atom's spin.", "The dipolar part is summed over the spin density of the run without spin–orbit coupling. It leaves out each atom's field on itself, taking an atom to be all the points that lie nearest to it.", "In its projected form, r²SCAN sees the spin density only along the direction that is being tested, so a tilt of the spins away from that direction has no exchange field.", "The finest k-mesh has 19,683 points. The directions' energies are summed on it by tetrahedra, which have no smearing but converge more slowly with the k-mesh. The density, the spin and orbital moments and the elements' shares have a Gaussian smearing of 0.1 eV. The PAW data and the cutoff, of 528 eV, are the defaults of the DFT code.", "The remaining notes are on the crystal's structure and ground state.", "Another structure of this formula, one from Alexandria in space group Cmmm, lies 55 meV per atom below the crystal."]}, "run_times": {"this_property": ["r²SCAN single point (6 atoms, 9×9×9 k-mesh, spin-polarised): 12 s on 4 vCPUs (Intel Xeon).", "NumPy and SciPy, dipolar sum over the spin density: 2 s on 4 vCPUs (Intel Xeon).", "r²SCAN single point with force-theorem magnetic anisotropy, continued from the converged state, 2 runs (6 atoms, 9×9×9 k-mesh, spin-polarised): 1.8 min (18×18×18 k-mesh for the non-self-consistent bands) and 4.0 min (27×27×27 k-mesh for the non-self-consistent bands) on 4 vCPUs (Intel Xeon).", "Together these used 24 vCPU-minutes."]}}